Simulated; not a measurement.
{"material": "amorphous Hf₃₂Zr₂₇Sr₂₃Al₁₈ oxide", "family": "amorphous high-κ oxides", "design": {"base": "Hf", "second": "Al", "second_percent": 18, "third": "Zr", "third_percent": 27, "fourth": "Sr", "fourth_percent": 23, "nitrogen": 0}, "nominal_atomic_percent": {"Al": 6.72, "Hf": 11.94, "O": 62.69, "Sr": 8.58, "Zr": 10.07}, "method": "The learned potential PET-MAD-S 1.6 cooled 6 melts of about 100 atoms (starting temperature 4400 to 4500 K) at 96 to 99 K/ps, with its pressure corrected to DFT's, to 45% of their starting temperature, and then to 300 K in a few ps. r²SCAN+rVV10 then relaxed each glass's atoms and volume at 0 K. Springs kept the hot anions from pairing. So fast a quench leaves more disorder than a real glass has, and the composition may really crystallise or unmix. VASP then calculated the cells in r²SCAN+rVV10 at one k-point, without spin. A cell counts as relaxed if no force is over 0.15 eV/Å. A learned potential proposes how the ions follow a strain or a field, and directions in which it slides are pinned. That can leave one cell's modulus a fifth too high. The moduli are Voigt's averages, an upper bound. Neighbours are counted within 1.32 times the cation's usual distance to its three nearest anions, and their means are over the cations. The mean bond length averages each kind of bond's median. The formation energy is from the elements' crystals and molecules, whose runs had their own cutoff and k-meshes, with no correction. The electrons' responses are plain r²SCAN's. The spectrum is of independent electrons on a finer mesh, with the empty bands raised by HSE06's shift. Tauc's line is fitted where α is 30,000 to 200,000 per cm, and no gap is given where it ends well below the cells' lowest transitions. The index is at 633 nm, from ε∞ in a finite field, with that spectrum's dispersion.", "check_against_measurements": {"summary": "Against measurements on dense films and bulk glasses of oxides and oxynitrides, this method's mean error, and its root-mean-square error in a change, were: density 1% low and 5% (45 cases); Young's modulus 18% low and 21% (29 cases); index 1% high and 3% (34 cases); dielectric constant κ 3% low and 37% (76 cases); Tauc gap 13% low and 23% (31 cases, and 1 with no value). Over amorphous materials of all sorts, they were 1% high and 2% for 50 bond lengths, and 1% high and 13% for 53 coordination numbers. No formation energy or thermal conductivity was compared.", "properties": {"density": {"bar": "met", "least_change_taken_as_resolved": "12%"}, "Young's modulus": {"bar": "missed, with an error in a change of 21% (23% among films), against a bar of 11% and 64% for predicting no change", "least_change_taken_as_resolved": "26%"}, "refractive index": {"bar": "missed, with an error in a change of 4.1% among films, against a bar of 3.5% and 19% for predicting no change", "least_change_taken_as_resolved": "7%"}, "dielectric constant κ": {"bar": "missed, with an error in a change of 37% (45% among films), against a bar of 15% and 90% for predicting no change", "least_change_taken_as_resolved": "57%"}, "Tauc gap": {"bar": "missed, with an error in a change of 23%, against a bar of 9% and 39% for predicting no change", "least_change_taken_as_resolved": "26%"}, "mean bond length": {"bar": "missed, with an error in a change of 2.7% among films, against a bar of 2% and 22% for predicting no change", "least_change_taken_as_resolved": "4%"}, "mean coordination number": {"bar": "missed, with an error in a change of 13% (15% among films), against a bar of 10% and 69% for predicting no change", "least_change_taken_as_resolved": "17%"}}}, "density_g_per_cm3": {"mean": 6.077, "standard_error": 0.072, "cells": 6}, "youngs_modulus_gpa": {"mean": 103.438, "standard_error": 5.356, "cells": 6}, "refractive_index": {"mean": 1.948, "standard_error": 0.014, "cells": 4}, "static_dielectric_constant": {"mean": 16.53, "standard_error": 1.132, "cells": 4}, "tauc_gap_ev": {"mean": 5.355, "standard_error": 0.057, "cells": 4}, "mean_coordination": {"mean": 6.027, "standard_error": 0.076, "cells": 6}, "mean_bond_length_angstrom": {"mean": 2.204, "standard_error": 0.01, "cells": 6}, "formation_energy_ev_per_atom": {"mean": -3.543, "standard_error": 0.011, "cells": 6}, "reuss_lower_bound_on_youngs_modulus_gpa": 91.7, "neighbours": {"Al": {"O": {"number": 4.3, "median_distance_angstrom": 1.782}}, "Hf": {"O": {"number": 6.069, "median_distance_angstrom": 2.091}}, "O": {"Al": {"number": 0.457, "median_distance_angstrom": 1.782}, "Hf": {"number": 1.162, "median_distance_angstrom": 2.091}, "Sr": {"number": 0.995, "median_distance_angstrom": 2.616}, "Zr": {"number": 0.976, "median_distance_angstrom": 2.116}}, "Sr": {"O": {"number": 7.192, "median_distance_angstrom": 2.616}}, "Zr": {"O": {"number": 6.117, "median_distance_angstrom": 2.116}}}, "spectrum": {"note": "Near and below the gap it includes the defect states that so fast a quench leaves.", "photon_energy_ev": [4.4, 4.9, 5.4, 5.9, 6.4, 6.9, 7.4, 7.9, 8.4], "epsilon_2": [0.0, 0.0, 0.035, 0.361, 1.161, 2.393, 3.516, 4.18, 4.507]}, "notes_on_the_results": {"remarks": ["HSE06's highest filled and lowest empty levels at Γ, which may be a defect's, lie 5.03, 5.11, 5.27, 5.45 eV apart in the cells. It puts the six levels on each side of the gap 1.12 eV further apart, on average, than r²SCAN does.", "Tauc's line is fitted to the cells' mean r²SCAN spectrum of independent electrons, raised by that much, where α is 30,000 to 200,000 cm⁻¹. α first reaches 10,000 cm⁻¹ at 5.60 eV and 100,000 cm⁻¹ at 6.20 eV.", "The cells' own indices are 1.926, 1.929, 1.986, 1.950, and those cells' mean density is 6.076 g/cm³."]}, "run_times": ["melt and quench on the learned potential PET-MAD-S 1.6 (with VASP's single points, to correct its pressure), 6 runs (97 to 104 atoms): 5,423 to 7,720 s each on 4 vCPUs (AMD EPYC, Intel Xeon).", "r²SCAN+rVV10 relaxation in VASP, 6 runs (97 to 104 atoms): 352 to 1,618 s each on 16 vCPUs (AMD EPYC).", "r²SCAN response to a field in VASP, 4 runs (97 to 102 atoms): 1,129 to 2,514 s each on 16 vCPUs (AMD EPYC, Intel Xeon).", "r²SCAN+rVV10 force constants in VASP, 4 runs (97 to 102 atoms): 730 to 1,817 s each on 16 vCPUs (AMD EPYC).", "r²SCAN+rVV10 elastic constants in VASP, 6 runs (97 to 104 atoms): 790 to 2,531 s each on 16 vCPUs (AMD EPYC, Intel Xeon).", "HSE06 levels in VASP, 4 runs (97 to 102 atoms): 280 to 547 s each on 16 vCPUs (AMD EPYC, Intel Xeon).", "r²SCAN optical spectrum in VASP, 4 runs (97 to 102 atoms): 620 to 1,124 s each on 16 vCPUs (AMD EPYC, Intel Xeon)."]}